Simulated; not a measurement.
{"formula": "SrLaIr", "space_group": "P2_1/m", "property": "orbital make-up of the electronic states", "method": {"name": "r²SCAN, with Löwdin's projections of the states", "program": "our DFT code", "known_error": "In our tests on 61 crystals, our DFT code and VASP agreed within 0.05 eV on a centre and 1 point on a share nine times in ten, but another choice of orbitals often changes a share by 10 to 60% of itself, and typically moves a centre by 0.1 eV, or by 0.3 for an early metal's d and 0.7 for a metal's p."}, "notes": ["Our DFT code projects the states on free atoms' orbitals, made orthogonal by Löwdin's method, and our own script averages over energy, so counts and shares are approximate.", "A shell's centre is the mean energy of the middle 80% of its filled states, over all its element's atoms, and its marks are the means around their 10% and 90% points. Its count includes its share of the bonds, so a formally empty shell has one too.", "Energies are from the Fermi level, and states are counted down to −12 eV, or −17 for La 5d. A shell may have gaps between its marks, so its centre is a mean and needn't be a level. Weight in a distant band can pull a mark far out, and the centre too.", "Densities of states are of both spins, and are converged to about 5%, except beside narrow peaks and in dips. Those at the Fermi level are averaged over about 0.1 eV, so beside a steep edge they take in its tail.", "The rest of the states lies in shells that aren't named, such as most elements' outer s, or in no orbital, as between the atoms. Most metals' empty p shells aren't projected on, so their neighbours' counts and shares take in part of that weight.", "The empty d shell of Sr is projected on for the shares, and not for the counts.", "The d shells of Sr and La are wide enough to take in part of the neighbours' states, so their weight in the filled states and at the Fermi level can be too high.", "The f shell of La is empty in the free atom, so its count is mixed in from other states, and its weight in the filled states and at the Fermi level depends much on the projection.", "These states are calculated without spin–orbit coupling, which would split Ir 5d."], "structure": {"cell": {"a": 5.554, "b": 4.667, "c": 7.674, "beta": 104.18}, "sites": [["Sr", "2e", 0.252, 0.25, 0.4286], ["La", "2e", 0.2351, 0.25, 0.9399], ["Ir", "2e", 0.6985, 0.25, 0.8147]], "relaxed_in": "r²SCAN", "starting_structure": "a calculated one from the Alexandria database"}, "values": {"filled_shells": {"La 5d": {"electrons_per_atom": 2.2, "centre_eV": -2.14, "lower_mark_eV": -3.3, "upper_mark_eV": -0.4}, "La 4f": {"electrons_per_atom": 0.2, "centre_eV": -2.04, "lower_mark_eV": -2.7, "upper_mark_eV": -0.9}, "Ir 5d": {"electrons_per_atom": 8.3, "centre_eV": -2.2, "lower_mark_eV": -2.7, "upper_mark_eV": -1.8}}, "states_at_the_fermi_level_per_eV_per_atom": 0.43, "mean_states_per_eV_per_atom_in_ranges_from_the_fermi_level": {"−1.5 to 0 eV": 0.44, "−0.3 to 0 eV": 0.48, "0 to 0.3 eV": 0.46, "0 to 1.5 eV": 0.82}, "shares_at_the_fermi_level_percent": {"La 5d": 35, "Sr 4d": 29, "Ir 5d": 9, "La 4f": 3, "the rest": 24}, "states_at_the_fermi_level_per_eV_per_atom_of_its_element": {"Sr 4d": 0.37, "La 5d": 0.45, "La 4f": 0.034, "Ir 5d": 0.12}}, "ground_state": {"method": "r²SCAN", "program": "our DFT code", "energy_above_hull_meV_per_atom": 23, "magnetic_order": "none"}, "notes_on_the_results": {"notes": ["Within 1.5 eV of the Fermi level the density of states, per eV and atom and averaged over about 0.1 eV, is highest (1.16) at +1.10 eV. Within 1.5 eV of the Fermi level it is lowest (0.035) at the lower end of that range."]}, "run_times": {"this_property": ["Our DFT code, r²SCAN single point with density of states, 2 runs (6 atoms, 280 k-points, 1,512-point k-mesh for the density of states): 28 to 30 s each on 16 vCPUs (AMD EPYC).", "Of these, the runs added for the analysis of the shells (methods run: r²SCAN) used 8.0 vCPU-minutes.", "Of these, the runs added for the analysis of the Fermi level (methods run: r²SCAN) used 7.5 vCPU-minutes.", "A calculation may also rest on runs that weren't added for it."]}}